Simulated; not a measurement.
{"formula": "Hg2Ni2SF6", "space_group": "Fd-3m", "property": "band gap and magnetic moments under pressure", "method": {"name": "r²SCAN+U (U = 2.4 eV on Ni), from cells of slightly less and more volume with the shape and atoms relaxed, at 0 K", "program": "dft", "known_error": "In our tests of r²SCAN on nine mostly stiff crystals without moments, the gap's dE/d ln V was on average 1.0 eV from the measured one and its dE/dP 7 meV per GPa, though a soft crystal's error per GPa can be many times that, and those tests say nothing of a magnet's slopes."}, "notes": ["The slopes leave out spin–orbit coupling, which can change them.", "The remaining notes are on the crystal's structure and ground state.", "In our tests on five chlorides and bromides, the gap in r²SCAN with a U was up to 1.5 eV too narrow. We have tested no fluoride, whose gap may be several eV too narrow.", "r²SCAN+U can choose the wrong magnetic order, or give one to a crystal that really has none."], "structure": {"origin_choice": 2, "cell": {"a": 10.731}, "sites": [["Hg", "16c", 0, 0, 0], ["Ni", "16d", 0.5, 0.5, 0.5], ["S", "8a", 0.125, 0.125, 0.125], ["F", "48f", 0.4309, 0.125, 0.125]], "relaxed_in": "r²SCAN+U (U = 2.4 eV on Ni)", "starting_structure": "a calculated one from the Materials Project"}, "values": {"gap_slope_with_pressure_meV_per_GPa": 45.9, "gap_slope_with_log_volume_eV": -4.79, "least_direct_gap_slope_with_log_volume_eV": -4.79, "log_moment_slope_with_log_volume": 0.02, "hydrostatic_bulk_modulus_GPa": 104}, "ground_state": {"method": "r²SCAN+U", "program": "dft", "energy_above_hull_meV_per_atom": 0, "band_gap_eV": 2.2, "band_gap_with_spin_orbit_eV": 2.18, "magnetic_order": "antiferromagnetic"}, "notes_on_the_results": {"notes": ["With 2% less and more volume (steps of 0.02 in ln V), and the shape and atoms relaxed, in the same magnetic order, the pressure changes by +2.19 and −1.99 GPa, which is a bulk modulus of 104 GPa.", "The r²SCAN+U gap changes by +98 meV when squeezed and by −94 meV when stretched, so dE/d ln V is −4.79 eV and dE/dP is 45.9 meV per GPa.", "The gap stays direct, so the least direct gap has nearly the same slope.", "The integral of the spin density's size, which is 0.36 μB per atom, changes by −0.04% when squeezed and by +0.04% when stretched, so d ln m/d ln V is 0.02."]}, "run_times": {"this_property": ["r²SCAN+U relaxation in a fixed cell, 5 runs (22 atoms, 5×5×5 k-mesh, spin-polarised): from 28 s (1 step) to 39 s (3 steps) on 16 vCPUs (AMD EPYC), summing to 2.8 min.", "r²SCAN+U single point with band energies, 3 runs (22 atoms, 5×5×5 k-mesh, bands at 51 k-points, spin-polarised): 25 to 28 s each on 16 vCPUs (AMD EPYC), summing to 80 s.", "Together these used 65 vCPU-minutes."]}}